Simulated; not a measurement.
{"formula": "Ba2PtSn2", "space_group": "C2/m", "property": "Bader charges", "method": {"name": "r²SCAN, with Bader's analysis of the density", "program": "our DFT code", "known_error": "In our tests on over 100 crystals, our DFT code's and VASP's mean charges of an element differed by 0.01 e in the median, and by about 0.3 e at most, in perchlorates, where our DFT code's match a calculation with all the electrons."}, "notes": ["Sites are numbered by element in the order of the structure's list, and are given only where an element's atoms differ by 0.05 e or more.", "A Bader charge is not an oxidation state: in a salt it's usually smaller, and in an alloy it also counts how the atoms share the space.", "Our own script averages the atoms' charges, and gives any maximum of the density on a bond between two like atoms of a non-metal or metalloid to those atoms.", "Electrons between the atoms, as in an electride, count as an atom's unless the density has a maximum there.", "The values leave out spin–orbit coupling."], "values": {"mean_charges_e": {"Ba": 1.21, "Pt": -1.4, "Sn": -0.5}, "charges_of_unlike_sites_e": {"Ba1": 1.23, "Ba2": 1.18, "Sn1": -0.04, "Sn2": -0.97}, "mean_basin_volumes_Å3": {"Ba": 30.1, "Pt": 31.1, "Sn": 35.4}}, "structure": {"cell": {"a": 12.371, "b": 4.812, "c": 12.018, "beta": 114.91}, "sites": [["Ba", "4i", 0.0152, 0, 0.1634], ["Ba", "4i", 0.1883, 0, 0.6123], ["Pt", "4i", 0.3054, 0, 0.1666], ["Sn", "4i", 0.2986, 0, 0.9367], ["Sn", "4i", 0.4892, 0, 0.6196]], "relaxed_in": "r²SCAN", "starting_structure": "a calculated one from the Alexandria database"}, "ground_state": {"method": "r²SCAN", "program": "our DFT code", "energy_above_hull_meV_per_atom": 88, "magnetic_order": "none"}, "run_times": {"this_property": ["Our DFT code, r²SCAN single point with Bader charges (10 atoms, 288 k-points): 9 s on 16 vCPUs (AMD EPYC)."]}}